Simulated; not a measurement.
{"formula": "YbRu2Ge2", "space_group": "I4/mmm", "property": "optical response and colour of a metal", "method": {"name": "r²SCAN", "program": "dft", "known_error": "In our tests on 21 metals, its reflectance near 633 nm missed the measured one by 4 percentage points in the median, but by 19 to 28 in copper, TiN and AuAl₂, and in an earlier test by 38 in VN."}, "notes": ["The spectrum is that of independent particles, without local fields or spin–orbit coupling. The free electrons' damping isn't calculated, but taken as 0.1 eV. The transitions between bands are smeared by 0.1 eV, and their lifetimes, which would smooth peaks and dips, are left out.", "A reflectance is a flat surface's at normal incidence, and the colour is that of its mirror reflection in daylight. They and ε are means over polarisations. The film is free-standing and has that mean ε, and the sunlight is AM1.5G. The sphere is far smaller than the wavelength, and a value for a range is a mean over photon energy.", "These are the figures of the magnetic order that is given, and can change much with that order. The plasma energy and colour can be far off if the moments are false. Correlation, which makes the electrons of a narrow f band heavier, is left out, so the real plasma energies are probably lower. r²SCAN misplaces the f levels of Yb, so the transitions from or to them are unreliable.", "The lowest plasmon is taken as the first energy at which ε₁ rises through zero with an ε₂ under 2, or under 5 if that zero is sharp. The strongest peak of energy loss can lie far higher. Over 8 eV ε₁ often grazes zero, so the plasmon can be many eV wide, and another zero could have counted. Its energy hasn't been tested against measurement.", "The remaining notes are on the crystal's structure and ground state.", "r²SCAN binds trivalent Yb too weakly, by about 0.6 eV for each Yb atom beyond its usual error, and divalent YbCl₂ by 0.4, in our tests against measurement. It also puts Yb's filled 4f levels too high, which narrows the gap of a compound of divalent Yb or closes it."], "caution": "The crystal's structure or ground state is in some doubt; see the notes after the results.", "values": {"unscreened_plasma_energy_of_free_electrons_eV": 2.79, "least_unscreened_plasma_energy_over_polarisations_eV": 2.19, "polarisation_of_plasmon_and_onset": "across c", "lowest_plasmon_eV": 20.28, "interband_onset_eV": null, "reflectance_percent": {"450 nm": 41, "550 nm": 44, "633 nm": 46, "650 nm": 45}, "permittivity_at_633_nm": {"ε1": 4.0, "ε2": 16}, "interband_ε2": {"0.5 eV": 57, "0.75 eV": 33, "1 eV": 22, "1.25 eV": 16, "1.5 eV": 14, "2 eV": 15, "3 eV": 12, "5 eV": 8.5}, "colour_CIELAB": {"L*": 72, "a*": 2, "b*": 3, "C*": 4}, "sunlight_absorbed_by_an_opaque_piece_percent": 50, "daylight_through_a_10_nm_film_percent": 32, "width_of_hyperbolic_range_eV": 0.0, "absorption_of_a_small_sphere_in_water_um2_per_um3": {"400 to 700 nm": 16, "700 to 1350 nm": 8.0}, "mean_interband_ε2_from_800_to_2500_nm": 25}, "structure": {"cell": {"a": 4.237, "c": 9.861}, "sites": [["Yb", "2a", 0, 0, 0], ["Ru", "4d", 0, 0.5, 0.25], ["Ge", "4e", 0, 0, 0.3685]], "relaxed_in": "r²SCAN", "starting_structure": "a calculated one from the Materials Project"}, "ground_state": {"method": "r²SCAN", "program": "dft", "energy_above_hull_meV_per_atom": 0, "magnetic_order": "antiferromagnetic"}, "notes_on_the_results": {"notes": ["The free electrons' plasma energy is 2.79 eV (3.1 across c and 2.2 along c). The plasmon is given for light polarised across c, where the crystal conducts best. That polarisation's ε₁ first rises through zero at 1.28 eV, but with an ε₂ of 14 that is too damped to count as a plasmon. The lowest zero that is sharp, or has little loss, is the plasmon at 20.28 eV.", "Up to 8 eV, the mean ε₂ of the transitions between bands has a local peak of 11 at 4.7 eV. For light polarised across c, the ε₂ of the transitions between bands is already over 1 at 0.3 eV, the lowest energy that is looked at, so no onset is given. A clear window, in which it stays under 1 just above the plasmon, is looked for only where the plasmon lies under 5 eV.", "At 633 nm, depending on the polarisation, it reflects 47% across c and 44% along c, a contrast of 3 points.", "Between 0.5 and 5 eV, a small sphere of it in water absorbs with its most prominent peak at 4.24 eV, where its cross-section for each volume is 42 μm² per μm³ and ε is −0.06 + 6.8i for the polarisation that absorbs most. By 5 eV that cross-section has risen further, to 56. The sphere's plasmon needs ε₁ near −3.5 and a small ε₂.", "From 1.28 eV to 1.73 eV, ε₁ is negative for one polarisation and positive for another, and that is the widest of several such stretches. But to count as hyperbolic it has to be larger in size than ε₂ in both, and no such range is 0.05 eV wide. Within that stretch it comes nearest at 1.40 eV, where ε is 3.5 + 13i across c and −4.2 + 15i along c.", "The remaining notes are on the crystal's structure and ground state.", "DFT often gives a metal weak moments that the real one lacks, so this one's may not be real.", "Spin–orbit coupling takes the ground state's density of states at the Fermi level from 1.13 to 1.65 per eV per atom. So large a change may come from a sharp peak, and is then unreliable.", "Spin–orbit coupling takes the ground state's largest spin moment from 0.30 to 0.20 μB."]}, "run_times": {"this_property": ["r²SCAN single point with independent-particle optics (10 atoms, 576 k-points, 83 empty bands, spin-polarised): 64 min on 16 vCPUs (AMD EPYC)."]}}